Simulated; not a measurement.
{"material": "A free film of polar orthorhombic (Pca2₁) HfO2 with (111) faces, 6 layers of cations thick, in a 1×2 cell, at its crystal's own lattice, with 2 × (OH⁻ added on the polarisation's positive face and H⁺ added on its negative one) in the cell, doped with 1 × (2 Y for Hf and 1 O vacancy) in the cell", "series": ["A free film of HfO2, 6 layers of cations thick, with 8 in each, at its crystal's own lattice, doped with 1 × (2 Y for Hf and 1 O vacancy) in the cell. What changes is the phase and its face.", "A free film of polar orthorhombic (Pca2₁) HfO2 with (111) faces, 6 layers of cations thick, in a 1×2 cell, at its crystal's own lattice, with 2 × (OH⁻ added on the polarisation's positive face and H⁺ added on its negative one) in the cell, doped with 1 × (a dopant's neutral group) in the cell. What changes is the dopant.", "A free film of a compound in the phase polar orthorhombic (Pca2₁) with (111) faces, 6 layers of cations thick, in a 1×2 cell, at its crystal's own lattice, with 2 × (OH⁻ added on the polarisation's positive face and H⁺ added on its negative one) in the cell, doped with 1 × (2 Y for the host's cation and 1 O vacancy) in the cell. What changes is the compound."], "method": "Plane-wave PAW DFT in VASP 6.6.1, with static nuclei and a 600 eV cutoff, on a neutral periodic film of Hf46Y2O97H4 with 14 Å of vacuum and a dipole correction. It was cut from the crystal's r²SCAN+rVV10 structure (indexed on a cell of 5.225, 5.015 and 5.038 Å at 90.0°, 90.0° and 90.0°), with a face of 7.108 × 14.484 Å at 60.8°. Energies are on a 1×1 k-mesh that is shifted off Γ. Levels are on a 2×1 one with Γ, which can miss a band's edge, and so are HSE06's energies, as differences from r²SCAN+rVV10's. One-shot HSE06 is HSE06's energy and levels on r²SCAN+rVV10's orbitals, without self-consistency. There is no vibrational energy, substrate or electrode. The cell has 48 cation sites, 8 in each layer, so the dopants aren't dilute. At each depth the learned potential PET-MAD, with an electrostatic term of ours, searched their sites and surroundings, from the undoped film's r²SCAN+rVV10 structure. The dopants stay in the named layers of cations, or for an anion beside them, and anything that only balances their charge may lie about a layer further. The middle is only 2 layers under a face's, so it isn't the bulk. It is both central layers, which dopants may share, so the sign of the vacuum's step there can depend on which the search took. The faces' water and hydroxyls start as in the undoped film. Their protons may move, and their O may be replaced or taken, but they weren't otherwise searched again. A vacancy is the undoped film's site that ends empty, so one at an adsorbed water's or hydroxyl's place means that this has filled the vacancy in the lattice. r²SCAN+rVV10 relaxed the lowest few, with every atom free and steps from PET-MAD, and the other functionals' values are single points on the lowest that keeps the phase, or failing that the lowest. For the solution energy the undoped film takes up 2 cations of bixbyite Y2O3 and gives off 2 cations of monoclinic HfO2. By our own mark, a doped film keeps its phase if the bonds of the half of its cations that lie furthest from the dopants are, as vectors, within 0.16 Å of the undoped film's on average.", "known_errors": ["r²SCAN+rVV10's segregation energies, against 4 estimated from annealed surfaces (Y in ZrO2 and Al2O3, Ca in MgO and Mg in Al2O3): 143% off on average (our mark is 50%), and 3 are too large in size; 4 of 4 have the right sign. This missed our marks. Their trends across dopants, and the solution energies, are unchecked.", "The crystals' ionisation energies in HSE06, one-shot or self-consistent, against 9 from photoemission on oxides and GaN: 7% off on average (our mark is 10%), and 3 are too large in size; the changes between them are 71% off (mark 50%), and 24 of 27 go the right way. This missed our marks.", "A search with twice the effort, from another seed, found a lower form, by over 0.05 eV a cell, in 3 of 35 of the dopants' depths that keep their phase. The largest gain was 1.05 eV a cell, or 70% of their mean solution energy.", "With hydrogen on the faces, the levels depend on which of several nearly tied arrangements is lowest. In 33 of our first 94 watered films with several forms, those within 0.1 eV of each other differed by over 0.5 eV in the vacuum's step, and by up to 1.9 eV, or 30% of an ionisation energy.", "In PBEsol, Quantum ESPRESSO's energies for each area differ from VASP's by 1.1% on average, in 82 of our bare films.", "On average over the 348 of our bare HfO2 films that had both, one-shot HSE06 differs from self-consistent HSE06 by 0.3% in the energy for each area, +0.05 eV (+0.6%) in the ionisation energy and +0.13 eV (+2.5%) in the gap.", "Another code, our DFT code, with its own PAW files, puts the polar, antipolar and tetragonal crystals' r²SCAN+rVV10 energies over the monoclinic's within 2.1 meV per cation of VASP's, and within 3.5%.", "A dopant's own empty level may be further off. One-shot gaps are wider than self-consistent ones by 10% in TiO2, 32% in CeO2, and within 5% of them in our other compounds that had both.", "A doped film often has several nearly tied forms, and which is lowest can change the vacuum's step by 1 eV, or as much as its whole size."], "doubts": ["Some of these results are doubtful; see the notes after them."], "thickness_at_the_crystal's_density_nm": 1.76, "the_polarisation's_positive_face": "bottom", "segregation_energy_eV_per_Y": {"about": "The film's energy with the dopants there, over that with them in its middle.", "in the top layer": {"r²SCAN+rVV10": -1.342, "r²SCAN": -1.306, "PBEsol": -1.183, "LDA": -1.152, "one-shot HSE06": -1.266, "methods_agree_on_the_sign": "yes"}, "in the bottom layer": {"r²SCAN+rVV10": -1.748, "r²SCAN": -1.734, "PBEsol": -1.607, "LDA": -1.643, "one-shot HSE06": -1.762, "methods_agree_on_the_sign": "yes"}}, "about_the_edges": "Against the vacuum beside each face. The film's own edges are its last filled and first empty levels, wherever in the film they lie.", "the_undoped_film's_own_edges_eV": {"r²SCAN+rVV10": {"top": {"ionisation_energy": 6.14, "electron_affinity": 1.58}, "bottom": {"ionisation_energy": 6.51, "electron_affinity": 1.95}, "gap": 4.56}, "one-shot HSE06": {"top": {"ionisation_energy": 6.89, "electron_affinity": 1.14}, "bottom": {"ionisation_energy": 7.26, "electron_affinity": 1.51}, "gap": 5.75}}, "about_the_sites": "Coordinations are Hoppe's effective ones, with their weighted bond lengths, and charges are Bader's. A vacancy's place is the undoped film's O site that is left over when the others are paired with the doped film's anions. Those often move so that two or more sites share the vacancy, and another of them, a few Å away, could then as well have been given.", "with_the_dopants": {"in the top layer": {"search": "PET-MAD relaxed 1364 starts, of which 0 left the phase, and r²SCAN+rVV10 relaxed 5. Of PET-MAD's starts, 8 came from the forms that like dopants or hosts take. The others ended +0.19, +0.23, +0.27 and +0.30 eV from this one.", "r²SCAN+rVV10_change_in_the_bonds_far_from_them_A": 0.0, "that_change_in_each_layer_from_the_top_A": [0.42, 0.1, 0.02, 0.0, 0.0, 0.0], "solution_energy_eV_per_Y": {"r²SCAN+rVV10": -0.721, "r²SCAN": -0.69, "PBEsol": -0.643, "LDA": -0.682, "one-shot HSE06": -0.684, "methods_agree_on_the_sign": "yes"}, "change_from_the_undoped_film_in_the_top's_vacuum_over_the_bottom's_eV": {"r²SCAN+rVV10": -0.47, "r²SCAN": -0.47, "PBEsol": -0.44, "LDA": -0.45}, "the_film's_own_edges_eV": {"r²SCAN+rVV10": {"top": {"ionisation_energy": 5.68, "electron_affinity": 1.26}, "bottom": {"ionisation_energy": 6.51, "electron_affinity": 2.09}, "gap": 4.42}, "one-shot HSE06": {"top": {"ionisation_energy": 6.43, "electron_affinity": 1.05}, "bottom": {"ionisation_energy": 7.27, "electron_affinity": 1.89}, "gap": 5.37}}, "r²SCAN+rVV10_sites": [{"what": "Y", "depth_under_the_top_layer_A": 0.01, "coordination": 6.7, "bond_A": 2.312, "bader_charge_e": 2.26}, {"what": "Y", "depth_under_the_top_layer_A": -0.2, "distances_to_those_before_A": [6.24], "coordination": 6.6, "bond_A": 2.33, "bader_charge_e": 2.28}, {"what": "O vacancy", "depth_under_the_top_layer_A": -0.23, "distances_to_those_before_A": [4.25, 5.22]}]}, "in the middle": {"search": "PET-MAD relaxed 932 starts, of which 0 left the phase, and r²SCAN+rVV10 relaxed 5. Of PET-MAD's starts, 4 came from the forms that like dopants or hosts take. The others ended +0.16, +0.19, +0.19 and +0.33 eV from this one.", "r²SCAN+rVV10_change_in_the_bonds_far_from_them_A": 0.03, "that_change_in_each_layer_from_the_top_A": [0.01, 0.02, 0.08, 0.25, 0.18, 0.18], "solution_energy_eV_per_Y": {"r²SCAN+rVV10": 0.62, "r²SCAN": 0.616, "PBEsol": 0.54, "LDA": 0.47, "one-shot HSE06": 0.582, "methods_agree_on_the_sign": "yes"}, "change_from_the_undoped_film_in_the_top's_vacuum_over_the_bottom's_eV": {"r²SCAN+rVV10": 0.43, "r²SCAN": 0.43, "PBEsol": 0.4, "LDA": 0.4}, "the_film's_own_edges_eV": {"r²SCAN+rVV10": {"top": {"ionisation_energy": 6.21, "electron_affinity": 1.89}, "bottom": {"ionisation_energy": 6.15, "electron_affinity": 1.83}, "gap": 4.32}, "one-shot HSE06": {"top": {"ionisation_energy": 6.96, "electron_affinity": 1.5}, "bottom": {"ionisation_energy": 6.9, "electron_affinity": 1.44}, "gap": 5.46}}, "r²SCAN+rVV10_sites": [{"what": "Y", "depth_under_the_top_layer_A": 8.95, "coordination": 6.9, "bond_A": 2.296, "bader_charge_e": 2.25}, {"what": "Y", "depth_under_the_top_layer_A": 8.81, "distances_to_those_before_A": [3.64], "coordination": 7.4, "bond_A": 2.34, "bader_charge_e": 2.26}, {"what": "O vacancy", "depth_under_the_top_layer_A": 10.8, "distances_to_those_before_A": [3.45, 4.08]}]}, "in the bottom layer": {"search": "PET-MAD relaxed 1465 starts, of which 0 left the phase, and r²SCAN+rVV10 relaxed 4. Of PET-MAD's starts, 3 came from the forms that like dopants or hosts take. The others ended +0.23, +0.25 and +0.32 eV from this one.", "r²SCAN+rVV10_change_in_the_bonds_far_from_them_A": 0.0, "that_change_in_each_layer_from_the_top_A": [0.0, 0.0, 0.0, 0.01, 0.07, 0.34], "solution_energy_eV_per_Y": {"r²SCAN+rVV10": -1.128, "r²SCAN": -1.118, "PBEsol": -1.067, "LDA": -1.173, "one-shot HSE06": -1.18, "methods_agree_on_the_sign": "yes"}, "change_from_the_undoped_film_in_the_top's_vacuum_over_the_bottom's_eV": {"r²SCAN+rVV10": 0.01, "r²SCAN": 0.0, "PBEsol": 0.02, "LDA": 0.02}, "the_film's_own_edges_eV": {"r²SCAN+rVV10": {"top": {"ionisation_energy": 6.3, "electron_affinity": 1.56}, "bottom": {"ionisation_energy": 6.66, "electron_affinity": 1.92}, "gap": 4.74}, "one-shot HSE06": {"top": {"ionisation_energy": 7.05, "electron_affinity": 1.07}, "bottom": {"ionisation_energy": 7.41, "electron_affinity": 1.43}, "gap": 5.98}}, "r²SCAN+rVV10_sites": [{"what": "Y", "depth_under_the_top_layer_A": 14.8, "coordination": 6.0, "bond_A": 2.317, "bader_charge_e": 2.28}, {"what": "Y", "depth_under_the_top_layer_A": 14.78, "distances_to_those_before_A": [7.22], "coordination": 5.9, "bond_A": 2.303, "bader_charge_e": 2.27}, {"what": "O vacancy", "depth_under_the_top_layer_A": 16.14, "distances_to_those_before_A": [3.63, 4.66]}]}}, "r²SCAN+rVV10_structure_with_the_dopants_in_the_bottom_layer": {"cell_A": [[7.108, 0.0, 0.0], [7.075, 12.638, 0.0], [0.0, 0.0, 33.3]], "fractional_positions": {"H": "0.6265 0.8113 0.7893; 0.6265 0.3113 0.7893; 0.2547 0.9684 0.2410; 0.5520 0.8660 0.2107", "O": "0.5794 0.2882 0.7663; 0.5794 0.7882 0.7663; 0.0700 0.1414 0.7556; 0.0700 0.6414 0.7556; 0.6437 0.0885 0.7489; 0.6437 0.5885 0.7489; 0.1256 0.8264 0.7472; 0.1255 0.3265 0.7472; 0.4765 0.9779 0.7349; 0.4765 0.4779 0.7349; 0.0033 0.0015 0.7107; 0.0032 0.5015 0.7106; 0.4658 0.2492 0.7007; 0.4658 0.7492 0.7007; 0.8400 0.2938 0.6995; 0.8399 0.7938 0.6995; 0.2641 0.1336 0.6762; 0.2640 0.6336 0.6761; 0.7314 0.9834 0.6667; 0.7314 0.4834 0.6667; 0.3229 0.9300 0.6636; 0.3229 0.4300 0.6636; 0.8066 0.1552 0.6596; 0.8065 0.6553 0.6596; 0.1362 0.8274 0.6447; 0.1362 0.3274 0.6447; 0.6636 0.3402 0.6225; 0.6635 0.8402 0.6224; 0.1285 0.0884 0.6132; 0.1285 0.5885 0.6131; 0.5096 0.1338 0.6107; 0.5093 0.6339 0.6107; 0.9180 0.4756 0.5872; 0.9182 0.9755 0.5872; 0.3849 0.3293 0.5796; 0.3848 0.8293 0.5795; 0.9839 0.2714 0.5759; 0.9839 0.7714 0.5759; 0.4667 0.9977 0.5709; 0.4667 0.4978 0.5709; 0.7956 0.6691 0.5566; 0.7958 0.1690 0.5565; 0.3251 0.1816 0.5344; 0.3248 0.6817 0.5342; 0.7874 0.4286 0.5244; 0.7874 0.9283 0.5243; 0.1657 0.4774 0.5224; 0.1654 0.9773 0.5224; 0.5752 0.3166 0.4994; 0.5746 0.8166 0.4993; 0.0439 0.1720 0.4915; 0.0426 0.6729 0.4915; 0.6451 0.1123 0.4876; 0.6449 0.6126 0.4875; 0.1275 0.3397 0.4827; 0.1266 0.8398 0.4826; 0.4556 0.0108 0.4686; 0.4555 0.5111 0.4683; 0.9854 0.5244 0.4462; 0.9844 0.0240 0.4460; 0.4490 0.2694 0.4361; 0.4475 0.7700 0.4358; 0.8241 0.3193 0.4349; 0.8204 0.8203 0.4342; 0.2379 0.1563 0.4114; 0.2317 0.6584 0.4114; 0.7054 0.5130 0.4032; 0.7050 0.0119 0.4025; 0.3067 0.4543 0.3988; 0.3054 0.9550 0.3986; 0.7870 0.1817 0.3943; 0.7857 0.6825 0.3940; 0.1187 0.3532 0.3817; 0.1157 0.8536 0.3811; 0.6483 0.3653 0.3577; 0.6431 0.8659 0.3556; 0.1051 0.6125 0.3474; 0.1061 0.1130 0.3473; 0.4797 0.6620 0.3470; 0.4813 0.1606 0.3467; 0.9080 0.4991 0.3230; 0.9079 0.0007 0.3221; 0.9792 0.2927 0.3156; 0.9751 0.7939 0.3140; 0.3746 0.8450 0.3117; 0.3890 0.3409 0.3116; 0.4455 0.5211 0.3066; 0.4398 0.0233 0.3039; 0.7949 0.7004 0.2777; 0.7866 0.2106 0.2738; 0.2641 0.2149 0.2610; 0.2628 0.7093 0.2609; 0.7875 0.4345 0.2586; 0.7930 0.9363 0.2571; 0.1438 0.4989 0.2569; 0.1123 0.0128 0.2553; 0.4805 0.8728 0.2358", "Hf": "0.3143 0.1567 0.7331; 0.3142 0.6567 0.7331; 0.3192 0.8937 0.7260; 0.3192 0.3937 0.7260; 0.8061 0.1668 0.7257; 0.8061 0.6668 0.7257; 0.8048 0.9321 0.7243; 0.8048 0.4321 0.7243; 0.9983 0.9960 0.6432; 0.9983 0.4960 0.6432; 0.9823 0.2406 0.6419; 0.9822 0.7407 0.6419; 0.4775 0.2655 0.6381; 0.4775 0.7656 0.6381; 0.4634 0.0114 0.6343; 0.4632 0.5115 0.6343; 0.6584 0.3360 0.5556; 0.6582 0.8359 0.5555; 0.6468 0.0801 0.5522; 0.6463 0.5805 0.5521; 0.1346 0.1092 0.5498; 0.1343 0.6095 0.5497; 0.1244 0.3529 0.5466; 0.1242 0.8528 0.5465; 0.3187 0.1777 0.4676; 0.3176 0.6783 0.4673; 0.3068 0.4221 0.4640; 0.3060 0.9223 0.4638; 0.7961 0.4513 0.4617; 0.7954 0.9507 0.4614; 0.7832 0.1945 0.4584; 0.7826 0.6954 0.4581; 0.9778 0.5204 0.3792; 0.9768 0.0195 0.3787; 0.9727 0.2630 0.3780; 0.9655 0.7650 0.3761; 0.4545 0.2919 0.3729; 0.4531 0.7937 0.3724; 0.4432 0.5389 0.3702; 0.4465 0.0357 0.3686; 0.6615 0.3627 0.2946; 0.6483 0.8622 0.2885; 0.1182 0.1388 0.2864; 0.1220 0.6269 0.2854; 0.0973 0.8742 0.2817; 0.1005 0.3840 0.2810", "Y": "0.6141 0.6120 0.2834; 0.6219 0.1106 0.2829"}}, "notes_on_the_results": {"doubts": ["PET-MAD hasn't shown that the film with the dopants in the top layer returns to its phase with the host's own atoms put back, so its values may include a lasting rearrangement of the host.", "PET-MAD hasn't shown that the film with the dopants in the bottom layer returns to its phase with the host's own atoms put back, so its values may include a lasting rearrangement of the host."]}, "run_times": ["a crystal's r²SCAN+rVV10 relaxation in VASP, with steps from PET-MAD (12 atoms): 430 s on 8 vCPUs (AMD EPYC).", "a search of the faces with the learned potential PET-MAD, 4 runs (72 to 150 atoms): 297 to 1,455 s each on 16 vCPUs (AMD EPYC, Intel Xeon).", "a film's r²SCAN+rVV10 relaxation in VASP, with steps from PET-MAD, 22 runs (149 to 150 atoms): 962 to 5,279 s each on 32 vCPUs (AMD EPYC, Intel Xeon).", "a search of the dopants' sites with the learned potential PET-MAD, 16 runs (149 atoms): 532 to 1,910 s each on 32 vCPUs (AMD EPYC, Intel Xeon).", "a search of the dopants' sites with the learned potential PET-MAD, 11 runs (149 atoms): 27 to 195 s each on 8 vCPUs (AMD EPYC, Intel Xeon).", "a film's single points in VASP, in r²SCAN+rVV10, r²SCAN, PBEsol and the LDA, with Bader's charges by critic2, 4 runs (149 to 150 atoms): 2,823 to 6,748 s each on 32 vCPUs (AMD EPYC, Intel Xeon).", "a film's one-shot HSE06 single point in VASP, after one in r²SCAN+rVV10, 4 runs (149 to 150 atoms): 3,713 to 4,852 s each on 32 vCPUs (AMD EPYC).", "a crystal's single points in VASP, in r²SCAN+rVV10, r²SCAN, PBEsol and the LDA, with Bader's charges by critic2 (24 atoms): 483 s on 8 vCPUs (AMD EPYC).", "a crystal's one-shot HSE06 single point in VASP, after one in r²SCAN+rVV10, 2 runs (24 to 40 atoms): 348 to 751 s each on 16 vCPUs (AMD EPYC).", "a crystal's r²SCAN+rVV10 relaxation in VASP, with steps from PET-MAD (40 atoms): 1,171 s on 32 vCPUs (AMD EPYC).", "a crystal's single points in VASP, in r²SCAN+rVV10, r²SCAN, PBEsol and the LDA, with Bader's charges by critic2 (40 atoms): 1,337 s on 32 vCPUs (AMD EPYC).", "a crystal's r²SCAN+rVV10 relaxation in VASP, with steps from PET-MAD (12 atoms): 473 s on 16 vCPUs (AMD EPYC).", "a crystal's single points in VASP, in r²SCAN+rVV10, r²SCAN, PBEsol and the LDA, with Bader's charges by critic2 (12 atoms): 176 s on 16 vCPUs (AMD EPYC).", "a crystal's one-shot HSE06 single point in VASP, after one in r²SCAN+rVV10 (12 atoms): 135 s on 8 vCPUs (AMD EPYC)."]}